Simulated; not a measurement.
{"what": "Modifying a surface, as before an etch: added Cl, on bare Au(111)", "coverage": "4 Cl atoms in the cell, which is 4.6 per nm², or 1/3 for each (1×1) cell of the unreconstructed face", "series": "The coverage changes, through 1, 3, 4, 6, 9, 12 and 18 in the cell.", "method": "Plane-wave PAW DFT in our DFT code, with a smooth cutoff centred on 570 eV, a shifted 4×4 mesh, a dipole correction, and Gaussian smearing of 0.2 eV, extrapolated to zero. Slabs and gases were relaxed in r²SCAN+rVV10. RPBE and rev-vdW-DF2 are single points on the r²SCAN+rVV10 structures and lattice, and of those only rev-vdW-DF2 has dispersion. The cell keeps the untreated lattice, so a modified layer can be strained. Energies have no zero-point, thermal or spin–orbit terms, and none is a barrier. Each slab's energy had a search for lower electronic states, spin-polarised ones included. Each gas is the lowest of a few shapes, in each functional's own lowest spin, which needn't be the measured ground state.", "starting_surface": "Au₆₀, over 87.4 Å². The slab was cut from the bulk crystal, with 5 atomic layers. The lowest 2 are held at the bulk's places. It lacks any reconstruction that needs a larger cell or another number of atoms, which the real clean face can have.", "search": "Basin hopping with short anneals, on the learned potentials PET-MAD-XS and PET-MAD-S (1.6), which have no spin, tried 10,215 structures, with the added atoms on the surface, in its bonds and beneath it. The lowest structures with other added elements were also tried here, first on a learned potential. The surface's own atoms could move, but none was added or lost. A structure didn't count if a molecule had come off, if two like added atoms had bonded, if one lay among the held atoms, or if it stood over 6 Å above the starting top. DFT calculated 16 of them and relaxed 13, with PET-MAD-S choosing the optimiser's steps. DFT ranked them without spin, apart from the few that had a search for lower states. The lowest in this cell needn't be the real surface's form, nor one that it can reach.", "known_errors": "This kind's check against measurements passed for structures, and missed for energies and levels. In r²SCAN+rVV10, 25 bond lengths of adatoms on metals, Si and Ge were off by a mean 1.3% (0.03 Å), and the commonest site was right in all 30 layers, though for I on Ni(100) the lowest structure was a rebuilt one, and not the measured overlayer. It overbound H, O, Cl and I on metals by a mean 12% of the bond to the free atom (0.41 eV in 14 cases, against a mark of 8%), and by 28% in the four with a halogen. On those 14, rev-vdW-DF2 erred by 12% and RPBE by 5%. They take the lowest calculated coverage, which can be below the measured one. In r²SCAN+rVV10, eight changes of a work function, ionisation energy or electron affinity were off by a mean 38% (0.51 eV, against a mark of 25%), and 11 of 12 measured signs were right. The largest error was 87% (2.6 eV), for O on diamond, where the search found a rebuilt layer that the real surface needn't have. Against nine measured enthalpies of reactions among main-group gases, the bare electronic energies were off by a mean 2% (0.16 eV) in r²SCAN+rVV10, 8% in RPBE, 5% in rev-vdW-DF2 and 2% in HSE06. Against four of tungsten's fluorides, which also lack spin–orbit coupling, r²SCAN+rVV10 overbound by a mean 7% (0.9 eV). Removal energies haven't been checked against measurements, and aren't etch rates. They can jump by several eV between coverages, with how well the hole heals. Of about 1,600 whose remaining atoms another calculation also reached, a fifth were over 10% lower with the rest in its lowest known form. RPBE's removal energies can be far below the others'. In one test each on Si, TiN and HfO₂, relaxing the slabs in RPBE at its own volume raised them by 1, 5 and 19% (up to 0.65 eV), which closed under a fifth of that difference. A second search, twice as hard and from another seed, ended over 0.05 eV a cell above or below the first in 3 of 78 plain overlayers, and in 33 of 76 rebuilt layers. Those 33 differed by a median 3% of the mean reaction energy (0.04 eV), and four by over 10%. On the same structures and one k-point, VASP differed from our DFT code by a mean 0.7% in both 173 reaction energies (0.01 eV) and 100 removal energies (0.03 eV).", "lowest_structure_in_r²SCAN+rVV10": "The added atoms lie on the surface, and break none of its back bonds.", "reaction_energies_eV (negative is downhill)": [{"reaction": "1/2 Cl₂(g) → Cl(surface)", "mean_from_the_starting_surface": {"r²SCAN+rVV10": -1.29, "RPBE": -0.51, "rev-vdW-DF2": -1.02}, "methods_on_its_sign": "they agree", "mean_from_3_to_4_in_the_cell": {"r²SCAN+rVV10": -1.24, "RPBE": -0.48, "rev-vdW-DF2": -1.0}}, {"reaction": "Cl(g) → Cl(surface)", "mean_from_the_starting_surface": {"r²SCAN+rVV10": -2.6, "RPBE": -1.81, "rev-vdW-DF2": -2.44}, "methods_on_its_sign": "they agree"}, {"reaction": "HCl(g) → Cl(surface) + 1/2 H₂(g)", "mean_from_the_starting_surface": {"r²SCAN+rVV10": -0.33, "RPBE": 0.39, "rev-vdW-DF2": -0.16}, "methods_on_its_sign": "they disagree, though the two with dispersion agree"}], "taking_off_an_atom": {"about": "The energy to take one atom of the surface into the gas, alone or with ligands from within 5 Å. PET-MAD-S ranked up to 12 unlike atoms that have enough within that reach, mostly with only their own and the nearest others, and DFT relaxed what the easiest of those left behind. That had no further search, so each value is an upper bound on its reaction's energy in this cell. A lone atom was taken from a modified site. Bonds and moves are net changes, since a like atom can drop into the hole. Only these products were tried.", "from_this_surface": [{"leaves_as": "Au(g)", "its_unpaired_electrons_in_r²SCAN+rVV10": 1, "energy_eV": {"r²SCAN+rVV10": 3.96, "RPBE": 2.26, "rev-vdW-DF2": 3.43}, "methods_on_the_sign": "they agree", "bonds_cut": {"Au–Au": 7, "Au–Cl": 1}, "net_bonds_gained_by_the_rest": {"Au–Cl": -1}, "atoms_tried": 1, "largest_move_of_the_rest_Å": 1.51}, {"leaves_as": "AuCl(g)", "its_unpaired_electrons_in_r²SCAN+rVV10": 0, "energy_eV": {"r²SCAN+rVV10": 3.68, "RPBE": 1.54, "rev-vdW-DF2": 3.06}, "methods_on_the_sign": "they agree", "bonds_cut": {"Au–Au": 7, "Au–Cl": 2}, "net_bonds_gained_by_the_rest": {"Au–Cl": -1}, "its_ligands": "It had 1 of its 1 ligand already.", "atoms_tried": 1, "largest_move_of_the_rest_Å": 1.79, "with_the_rest_in_its_lowest_known_form": {"about": "Another calculation reached a lower structure of the remaining atoms, by taking Au off the surface with added Cl (3 in the cell). Getting there from this one may take several hops, which weren't calculated.", "energy_eV": {"r²SCAN+rVV10": 3.45, "RPBE": 1.28, "rev-vdW-DF2": 2.84}}}, {"leaves_as": "AuCl₃(g)", "its_unpaired_electrons_in_r²SCAN+rVV10": 0, "energy_eV": {"r²SCAN+rVV10": 4.81, "RPBE": 1.76, "rev-vdW-DF2": 3.93}, "methods_on_the_sign": "they agree", "bonds_cut": {"Au–Au": 7, "Au–Cl": 8}, "its_ligands": "It had 1 of its 3 ligands, and took 2 from other atoms.", "atoms_tried": 1, "largest_move_of_the_rest_Å": 0.21, "with_the_rest_in_its_lowest_known_form": {"about": "Another calculation reached a lower structure of the remaining atoms, by taking Au off the surface with added Cl (1 in the cell). Getting there from this one may take several hops, which weren't calculated.", "energy_eV": {"r²SCAN+rVV10": 4.5, "RPBE": 1.45, "rev-vdW-DF2": 3.63}}}], "from_the_starting_surface": [{"leaves_as": "Au(g)", "its_unpaired_electrons_in_r²SCAN+rVV10": 1, "energy_eV": {"r²SCAN+rVV10": 4.62, "RPBE": 3.02, "rev-vdW-DF2": 4.09}, "methods_on_the_sign": "they agree", "bonds_cut": {"Au–Au": 9}, "atoms_tried": 1, "largest_move_of_the_rest_Å": 0.1}]}, "the_modified_layer": {"about": "All in r²SCAN+rVV10, as means over each group. For the surface's own atoms, two numbers are the values before and after the modification. Bonds are judged by distance. A back bond joins two of the starting surface's atoms, other than H and terminal groups, and counts as broken once it's 25% longer or another atom has gone into it. ICOHP (more negative for a stronger covalent bond, and not a bond energy) and the bond order ICOBI come from our DFT code's own, still provisional projection, and compare only between bonds of the same elements. Bader's charges are left out where their basins are in doubt. Löwdin's depend on the projection, and show only trends.", "added_atoms": [{"atoms": "4 Cl, bonded to 3 Au, in an fcc hollow", "height_over_those_Å": 1.96, "Bader_charge_e": -0.41, "Löwdin_charge_e": -0.45, "Cl–Au": {"length_Å": 2.647, "ICOHP_eV": -0.93, "ICOBI": 0.16}}], "lowest_and_highest_added_atom_over_the_starting_top_Å": [1.93, 1.93], "mean_distance_to_the_nearest_like_added_atom_Å": {"Cl": 5.02}, "the_surface's_atoms": [{"atoms": "12 Au, bonded to 1 Cl of the added atoms", "rise_Å": -0.04, "Bader_charge_e": [-0.03, 0.1], "change_of_Löwdin_charge_e": 0.15, "back_bonds_an_atom": {"before": 9.0, "kept": 9.0}, "kept_back_bonds": {"to": "Au", "length_Å": [2.907, 2.897], "ICOHP_eV": [-0.68, -0.67], "ICOBI": [0.107, 0.104]}}], "broken_back_bonds_in_the_cell": 0}, "levels_eV": {"work_function_before_and_after": {"r²SCAN+rVV10": [5.27, 5.97], "RPBE": [4.99, 5.7], "rev-vdW-DF2": [5.44, 6.01]}, "its_change": {"r²SCAN+rVV10": 0.7, "RPBE": 0.71, "rev-vdW-DF2": 0.57}}, "other_structures": {"others_that_r²SCAN+rVV10_relaxed_to_within_0.01_to_0.2_eV_a_cell": 4, "some_with_other_sites_or_bonds (which needn't be the next lowest)": [{"r²SCAN+rVV10_energy_above_this_one_eV_a_cell": 0.15, "added_atoms": "4 Cl bonded to 3 Au, in an hcp hollow. Broken bonds of the surface's own: 0."}, {"r²SCAN+rVV10_energy_above_this_one_eV_a_cell": 0.18, "added_atoms": "4 Cl bonded to 3 Au. Broken bonds of the surface's own: 24. New ones: 24."}]}, "structure": {"about": "Relaxed in r²SCAN+rVV10, in Cartesian Å, and without its 36 deepest atoms.", "cell": [[10.044, 0.0, 0.0], [-5.022, 8.698, 0.0], [0.0, 0.0, 29.0]], "added": ["Cl 5.01 8.68 13.40", "Cl -0.02 8.68 13.40", "Cl 7.52 4.33 13.40", "Cl 2.50 4.33 13.40"], "others": ["Au -0.90 7.14 11.44", "Au 1.61 2.79 11.44", "Au 4.27 4.33 11.44", "Au 6.63 2.79 11.44", "Au 4.12 7.14 11.44", "Au 6.63 5.87 11.44", "Au 4.12 1.52 11.44", "Au -0.75 4.33 11.44", "Au 1.61 5.87 11.44", "Au -3.26 8.68 11.44", "Au 9.14 1.52 11.44", "Au 1.76 8.68 11.44", "Au 3.34 2.88 9.09", "Au 3.34 5.79 9.09", "Au 5.84 4.33 9.09", "Au -1.68 5.79 9.09", "Au 5.85 7.23 9.09", "Au -1.69 8.68 9.09", "Au 0.82 4.33 9.09", "Au 5.85 1.44 9.09", "Au 8.36 2.88 9.09", "Au 0.83 7.23 9.09", "Au 0.83 1.44 9.09", "Au 3.33 8.68 9.09"]}, "run_times": ["r²SCAN+rVV10 relaxation of the starting surface in our DFT code, with other functionals' single points (60 atoms): 2,122 s on 16 vCPUs (Intel Xeon).", "r²SCAN+rVV10 relaxations of a gas in our DFT code, with other functionals' single points, 7 runs (1 to 4 atoms): 29 to 2,242 s each on 8 vCPUs (AMD EPYC, AMD EPYC 9755).", "relaxations with the treatment undone, on the learned potential PET-MAD-S (1.6): 22 s on 32 vCPUs (AMD EPYC 9755).", "r²SCAN+rVV10 relaxations of the surfaces that products leave behind, in our DFT code, with other functionals' single points, 2 runs (59 to 62 atoms): 1,053 to 5,110 s each on 32 vCPUs (AMD EPYC, Intel Xeon).", "basin hopping on the learned potentials PET-MAD-XS and PET-MAD-S (1.6), 2 runs (64 atoms): 737 to 811 s each on 16 vCPUs (AMD EPYC).", "r²SCAN+rVV10 relaxations of a coverage's candidates in our DFT code, with other functionals' single points (64 atoms): 11,511 s on 32 vCPUs (Intel Xeon).", "relaxations with a learned potential, and not DFT (64 atoms): 1 s on one shared H100."]}